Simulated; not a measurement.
{"formula": "Eu2CoAl4Ge2", "space_group": "I4/mmm", "property": "Mössbauer parameters", "of": {"nucleus": "151Eu"}, "method": {"name": "r²SCAN", "program": "dft", "known_error": "In our tests its isomer shifts missed 26 measured ones by 1.3 mm/s on average, of a range of 14."}, "notes": ["The parameters are for atoms at rest. Velocities are for the γ ray of 21.54 keV. The coupling is eQVzz, for the ground level's tabulated quadrupole moment Q of +903 mb (Stone, IAEA, INDC(NDS)-0833, 2021).", "The isomer shift is against EuF₃, from the density at the nucleus by a straight line that is fitted to the measured shifts of 26 sites. It spreads the shifts of Eu(II) about half as widely again as they are measured. For Eu(III) it has held only in oxides and a fluoride. Beside Cl and Br, r²SCAN left that ion partly divalent, and its shift 4 mm/s too low. We haven't compared this nucleus's calculated couplings with measured ones.", "Spin–orbit coupling is left out, which can move the gradients at and beside Eu. In our tests it moved some heavy elements' by next to nothing, and Bi's in Bi₂Se₃ by over half.", "The gradients are those of the magnetic state, whose order, uneven filling of the orbitals or slight distortion can give a site a gradient or an asymmetry that the structure's symmetry forbids.", "In a metal, Eu that is really trivalent or of intermediate valence can come out too nearly divalent, with a shift that is several mm/s too low.", "The remaining notes are on the crystal's structure and ground state.", "r²SCAN puts Eu's filled 4f levels too high, which narrows the gap of a compound of divalent Eu or closes it, and its volume can be 5% too small. It also binds trivalent Eu too weakly, by about 0.6 eV for each Eu atom beyond its usual error, in our test against measurement.", "r²SCAN can choose the wrong magnetic order in a metal."], "values": {"sites": {"Eu": {"isomer_shift_mm_per_s": -7.6, "quadrupole_coupling_mm_per_s": 6.12, "Vzz_1e21_V_per_m2": 4.87, "asymmetry": 0, "Vzz_axis": "along c (towards a neighbouring Ge)"}}}, "structure": {"cell": {"a": 4.163, "c": 20.206}, "sites": [["Eu", "4e", 0, 0, 0.1847], ["Co", "2a", 0, 0, 0], ["Al", "8g", 0, 0.5, 0.0638], ["Ge", "4e", 0, 0, 0.3482]], "relaxed_in": "r²SCAN", "starting_structure": "a calculated one, made by putting other elements into a structure from the Materials Project or the Crystallography Open Database and relaxing it with the learned potential PET-OMat"}, "ground_state": {"method": "r²SCAN", "program": "dft", "energy_above_hull_meV_per_atom": 0, "magnetic_order": "antiferromagnetic"}, "notes_on_the_results": {"notes": ["No hyperfine field is given, since in our tests at Eu and Gd its contact part was 3 to 8 times the whole measured field."]}, "run_times": {"this_property": ["r²SCAN single point with electric field gradients, 2 runs (18 atoms, spin-polarised): 33 s (288 k-points) and 50 s (512 k-points) on 16 vCPUs (Intel Xeon)."]}}